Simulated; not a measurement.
{"formula": "PbAl2I2Br6", "space_group": "C2/m", "property": "relaxed structure and formation energy", "method": {"name": "r²SCAN+rVV10", "program": "dft", "known_error": "On crystals of molecules or chains in our tests, it missed measured formation enthalpies by 0.07 eV per atom and volumes by 3% on average. Its competing phases and elements may have used any of our builds. Put on one zero, their energies agreed within 0.13 meV per atom in nine of ten, but about one magnetic run in fifty ended in another state."}, "notes": ["The values with spin–orbit coupling rest on a further run, with no atom moved. All the others leave it out. In our tests on four compounds of Pb, formation energies lay 0.12 eV per atom below measured enthalpies on average without the coupling, and 0.03 below with it.", "The hull is built from a list of measured and predicted phases of these elements, in the same method. Most of those were relaxed by a learned potential and then loosely by DFT, which in a few left the potential's cell as it was.", "Without spin–orbit coupling, which lowers free atoms of Tl, Pb, Bi and Po, the cohesive energy is too high.", "A label such as Br1 counts that element's sites, in the structure's order.", "The formation energy is relative to fcc Pb, fcc Al, solid I₂ and solid Br₂.", "Our list of phases has no other structure of this formula, so none was compared.", "Without spin–orbit coupling, the gap in r²SCAN+rVV10 of a halide of Tl or Pb is typically about 10% too narrow.", "With spin–orbit coupling a gap in r²SCAN+rVV10 is usually too narrow, so it needn't be nearer the real one than the gap without."], "structure": {"cell": {"a": 13.614, "b": 8.809, "c": 6.641, "beta": 96.98}, "sites": [["Pb", "2a", 0, 0, 0], ["Al", "4i", 0.1957, 0, 0.6346], ["I", "4i", 0.3736, 0, 0.7815], ["Br", "4i", 0.1918, 0, 0.2822], ["Br", "8j", 0.1072, 0.209, 0.7326]], "relaxed_in": "r²SCAN+rVV10", "before_relaxation": {"source": "a calculated one, made by putting other elements into a structure from the Materials Project or the Crystallography Open Database and relaxing it with the learned potential PET-OMat", "space_group": "C2/m", "cell": {"a": 14.773, "b": 9.604, "c": 6.785, "beta": 95.54}, "sites": [["Pb", "2a", 0, 0, 0], ["Al", "4i", 0.1829, 0, 0.6326], ["I", "4i", 0.3464, 0, 0.7692], ["Br", "4i", 0.1773, 0, 0.2841], ["Br", "8j", 0.1018, 0.1944, 0.7362]]}}, "values": {"formation_energy_eV_per_atom": -1.076, "energy_above_hull_meV_per_atom": 30, "cohesive_energy_eV_per_atom": 3.11, "band_gap_eV": 3.36, "gap_is_direct": false, "least_direct_gap_eV": 3.38, "density_g_per_cm3": 4.18, "volume_Å3_per_atom": 35.93, "magnetic_order": "none", "formation_energy_with_spin_orbit_eV_per_atom": -1.043, "band_gap_with_spin_orbit_eV": 2.57, "least_direct_gap_with_spin_orbit_eV": 2.59, "dimensions_of_bonding": 1, "is_polar": false, "nearest_neighbours_Å": {"Al–Br": 2.33, "Al–I": 2.5, "Pb–Br": 3.02}, "neighbours": {"Pb": "6 Br (2 at 3.02 and 4 at 3.05 Å) [PbBr₆ octahedron, angles 74 to 106°]", "Al": "3 Br (1 at 2.33 and 2 at 2.34 Å) and 1 I at 2.50 Å [AlBr₃I tetrahedron, angles 104 to 114°]", "I": "1 Al at 2.50 Å", "Br1": "1 Al at 2.33 Å and 1 Pb at 3.02 Å (Al–Br–Pb 122°)", "Br2": "1 Al at 2.34 Å and 1 Pb at 3.05 Å (Al–Br–Pb 89°)"}, "shortest_distances_of_other_pairs_Å": {"Pb–Al": 3.82}, "lowest_mixture_of_other_formulas": [{"formula": "AlBr3", "space_group": "C2/m", "share_of_atoms": 0.727, "formation_energy_eV_per_atom": -1.246, "structure_is_by_analogy": true}, {"formula": "PbI2", "space_group": "P6_3mc", "share_of_atoms": 0.273, "formation_energy_eV_per_atom": -0.732, "structure_is_from": "the Materials Project"}], "energy_above_that_mixture_meV_per_atom": 30}, "notes_on_the_results": {"notes": ["DFT reaches this structure both by itself and after a learned potential has taken the relaxation's first steps. No distortion of lower symmetry was looked for, except any that an order of spins or orbitals brings, so the crystal may be unstable against one.", "Through its 6 Br, Pb shares edges with 2 Al, and corners with 2 Al. Through its 1 I and 3 Br, Al shares an edge with 1 Pb, and a corner with 1 Pb.", "The strongest bonds, judged by their lengths, form chains, and the shortest contact between those is Br–Br at 3.76 Å.", "The AlBr₃ in the mixture lies 26 meV per atom below a measured form, which is in space group P2_1/c (COD 1557154).", "No moments survive from a start with parallel spins.", "The band gap is indirect, from Γ to the zone-boundary point k = (0, 0, 0.5). The least direct gap lies at the zone-boundary point k = (0, 0, 0.5). Here k is in the reciprocal axes of the conventional cell."]}, "run_times": {"relaxation_and_ground_state": ["r²SCAN+rVV10 single point, 3 runs (11 atoms): from 11 s (18 k-points) to 24 s (24 k-points, spin-polarised) on 4 vCPUs (Intel Xeon), summing to 57 s.", "r²SCAN+rVV10 relaxation, 2 runs (11 atoms): 10 s (105 k-points, 2 steps) and 15 s (24 k-points, 7 steps) on 16 vCPUs (Intel Xeon).", "r²SCAN+rVV10 relaxation, 2 runs (11 atoms): 17 s (18 k-points, 4 steps) and 20 s (12 k-points, 6 steps) on 4 vCPUs (Intel Xeon).", "r²SCAN+rVV10 single point with band energies (11 atoms, 24 k-points, bands at 79 k-points): 11 s on 16 vCPUs (Intel Xeon).", "r²SCAN+rVV10 single point with band energies, 2 runs (11 atoms, 24 k-points): 18 s (bands at 15 k-points) and 21 s (bands at 22 k-points) on 4 vCPUs (Intel Xeon).", "r²SCAN+rVV10+SOC single point with band energies, 2 runs (11 atoms, 18 k-points): 15 s (bands at 11 k-points) and 15 s (with a search for the band edges over many further k-points) on 16 vCPUs (Intel Xeon).", "Together these used 26 vCPU-minutes."]}}